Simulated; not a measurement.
{"formula": "CuMnFeO4", "space_group": "P4_122", "property": "relaxed structure and formation energy", "method": {"name": "r²SCAN+U (U = 1.7 eV on Mn and 2.5 eV on Fe)", "program": "dft", "known_error": "On oxides and halides with a U in our tests, it missed measured formation enthalpies by 0.03 eV per atom and volumes by 1% on average. Its competing phases and elements may have used any of our builds. Put on one zero, their energies agreed within 0.13 meV per atom in nine of ten, but about one magnetic run in fifty ended in another state."}, "notes": ["A learned potential took the relaxation's first steps, and DFT finished it. No distortion of lower symmetry was looked for, except any that an order of spins or orbitals brings, so the crystal may be unstable against one.", "The hull is built from a list of measured and predicted phases of these elements, in the same method. Most of those were relaxed by a learned potential and then loosely by DFT, which in a few left the potential's cell as it was.", "The energies of the metals with a U, and of O₂, F₂ and Cl₂, each have a shift that is fitted to measured formation enthalpies.", "A label such as O1 counts that element's sites, in the structure's order.", "The formation energy is relative to fcc Cu, Mn's fitted energy, Fe's fitted energy and O₂'s fitted energy.", "Our list of phases has no other structure of this formula, so none was compared.", "r²SCAN binds monovalent Cu in oxides too weakly against divalent Cu and the metal, by about 0.1 eV for each Cu atom in our test against measurement. So it makes Cu₂O unstable against CuO and Cu, though the real one is stable.", "r²SCAN+U can choose the wrong magnetic order, or give one to a crystal that really has none."], "caution": "Some of these results are doubtful; see the notes after them.", "structure": {"cell": {"a": 5.918, "c": 8.353}, "sites": [["Cu", "4c", 0.25, 0.25, 0.375], ["Mn", "4a", 0, 0.2469, 0], ["Fe", "4b", 0.5, 0.2469, 0], ["O", "8d", 0.0194, 0.24, 0.7667], ["O", "8d", 0.2399, 0.469, 0.9928]], "relaxed_in": "r²SCAN+U (U = 1.7 eV on Mn and 2.5 eV on Fe)", "before_relaxation": {"source": "a calculated one from the Open Quantum Materials Database", "space_group": "P4_122", "cell": {"a": 5.893, "c": 8.327}, "sites": [["Cu", "4c", 0.2492, 0.2492, 0.375], ["Mn", "4a", 0, 0.2478, 0], ["Fe", "4b", 0.5, 0.2503, 0], ["O", "8d", 0.0199, 0.2429, 0.7652], ["O", "8d", 0.2427, 0.4734, 0.9922]]}}, "values": {"formation_energy_eV_per_atom": -1.528, "energy_above_hull_meV_per_atom": 43, "band_gap_eV": 0.11, "gap_is_direct": false, "least_direct_gap_eV": 0.19, "density_g_per_cm3": 5.41, "volume_Å3_per_atom": 10.45, "magnetic_order": "ferrimagnetic", "kind_of_order_is_decided_in_this_method": true, "net_moment_μB_per_formula_unit": 2.0, "dimensions_of_bonding": 3, "is_polar": false, "nearest_neighbours_Å": {"Mn–O": 1.94, "Cu–O": 1.99, "Fe–O": 2.03}, "neighbours": {"Cu": "4 O (2 at 1.99 and 2 at 2.00 Å) [CuO₄ tetrahedron]", "Mn": "6 O (2 at 1.94, 2 at 1.95 and 2 at 1.96 Å) [MnO₆ octahedron, angles 83 to 96°]", "Fe": "6 O (2 at 2.03, 2 at 2.04 and 2 at 2.05 Å) [FeO₆ octahedron, angles 81 to 99°]", "O1": "2 Mn at 1.95 and 1.96 Å, 1 Cu at 1.99 Å and 1 Fe at 2.05 Å", "O2": "1 Mn at 1.94 Å, 1 Cu at 2.00 Å and 2 Fe at 2.03 and 2.04 Å"}, "shortest_distances_of_other_pairs_Å": {"Mn–Mn": 2.94, "Mn–Fe": 2.96, "Fe–Fe": 2.97, "Cu–Fe": 3.45, "Cu–Mn": 3.45, "Cu–Cu": 3.62}, "lowest_mixture_of_other_formulas": [{"formula": "Fe2O3", "space_group": "R-3c", "share_of_atoms": 0.357, "formation_energy_eV_per_atom": -1.703, "structure_is_from": "the Materials Project"}, {"formula": "Mn2O3", "space_group": "Pbca", "share_of_atoms": 0.357, "formation_energy_eV_per_atom": -2.018, "structure_is_from": "the Materials Project"}, {"formula": "CuO", "space_group": "C2/c", "share_of_atoms": 0.286, "formation_energy_eV_per_atom": -0.845, "structure_is_from": "the Materials Project"}], "energy_above_that_mixture_meV_per_atom": 43}, "notes_on_the_results": {"notes": ["Through its 4 O, Cu shares corners with 6 Mn and 6 Fe. Through its 6 O, Mn shares edges with 2 Mn and 4 Fe, and corners with 6 Cu. Through its 6 O, Fe shares edges with 4 Mn and 2 Fe, and corners with 6 Cu.", "Occupations of the d shells' natural orbitals, out of 1 for each spin, with U = 2.5 eV on Fe and 1.7 eV on Mn: Mn, majority 0.99 × 3, 0.61, 0.60 and minority 0.26 × 2, 0.11, 0.10, 0.09; Fe, majority 1.00 × 3, 0.99 × 2 and minority 0.28, 0.27, 0.12, 0.09, 0.08.", "The electrons with a U may settle in several states, and this is the lowest that a search found in this cell.", "The band gap is indirect, from Γ to a point near k = (0, 0, 0.29). At their nearest, the two edges' k-points lie 0.22 Å⁻¹ apart. Both edges of the gap belong to the minority spin. The least direct gap within one spin lies at a point near k = (0, 0, 0.17). Here k is in the reciprocal axes of the conventional cell.", "The crystal has moments on Cu, which has no U, and in our tests on such compounds so narrow a gap in r²SCAN+U was typically a seventh of HSE06's."]}, "run_times": {"relaxation_and_ground_state": ["The learned potential PET-OMat, first guess at the structure, which DFT may not use (28 atoms): 12 s on 4 vCPUs (AMD EPYC).", "r²SCAN+U single point, 24 runs (28 atoms, spin-polarised): from 24 s (36 k-points, light settings) to 2.4 min (36 k-points) on 4 vCPUs (AMD EPYC), summing to 24 min.", "r²SCAN+U single point, 38 runs (spin-polarised): from 17 s (28 atoms, 64 k-points, light settings) to 45 s (28 atoms, 256 k-points) on 16 vCPUs (AMD EPYC), summing to 18 min.", "r²SCAN+U search for the lowest filling of the orbitals, 4 runs (28 atoms, 8 k-points, spin-polarised, light settings): 29 s to 9.6 min each on 4 vCPUs (AMD EPYC), summing to 14 min.", "r²SCAN+U relaxation, 5 runs (28 atoms, spin-polarised): from 34 s (64 k-points, 5 steps) to 1.9 min (72 k-points, 5 steps) on 16 vCPUs (AMD EPYC), summing to 5.3 min.", "r²SCAN+U single point with band energies, 3 runs (28 atoms, 150 k-points, spin-polarised): from 32 s (bands at 10 k-points) to 60 s (bands at 67 k-points) on 16 vCPUs (AMD EPYC), summing to 2.1 min.", "Together these used 9.2 vCPU-hours."]}}